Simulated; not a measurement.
{"formula": "Ni6OF11", "space_group": "Amm2", "property": "band gap", "method": {"name": "HSE06, without phonons or spin–orbit coupling", "program": "dft", "known_error": "In our tests on 44 magnetic insulators of 3d metals, HSE06 missed the measured gap, mostly an edge of absorption, by 0.7 eV on average, and was usually too wide."}, "notes": ["The remaining notes are on the crystal's structure and ground state.", "r²SCAN+U can choose the wrong magnetic order, or give one to a crystal that really has none."], "values": {"band_gap_eV": 2.49, "gap_type": null, "least_direct_gap_eV": null, "sizes_of_the_largest_moments_within_atomic_spheres_μB": {"Ni": 1.82, "O": 0.82}}, "structure": {"cell": {"a": 3.062, "b": 6.621, "c": 19.662}, "sites": [["Ni", "2a", 0, 0, 0], ["Ni", "2a", 0, 0, 0.3286], ["Ni", "2a", 0, 0, 0.6643], ["Ni", "2b", 0.5, 0, 0.1702], ["Ni", "2b", 0.5, 0, 0.4969], ["Ni", "2b", 0.5, 0, 0.8325], ["O", "2a", 0, 0, 0.2316], ["F", "2a", 0, 0, 0.1012], ["F", "2a", 0, 0, 0.4306], ["F", "2a", 0, 0, 0.5632], ["F", "2a", 0, 0, 0.7661], ["F", "2a", 0, 0, 0.8983], ["F", "4e", 0.5, 0.1963, 0.665], ["F", "4e", 0.5, 0.1976, 0.9987], ["F", "4e", 0.5, 0.1982, 0.3325]], "relaxed_in": "r²SCAN+U (U = 2.4 eV on Ni)", "starting_structure": "a calculated one from the Materials Project"}, "ground_state": {"method": "r²SCAN+U", "program": "dft", "energy_above_hull_meV_per_atom": 34, "band_gap_eV": 1.01, "magnetic_order": "antiferromagnetic"}, "notes_on_the_results": {"notes": ["Whether the gap is direct is left open, since the calculated cell, of 36 atoms, is nearly 6 copies of a smaller one, whose bands it folds together."]}, "run_times": {"this_property": ["HSE06 single point with band energies (36 atoms, 24 k-points, bands at 5 k-points, spin-polarised): 2.4 min on 32 vCPUs (Intel Xeon)."]}}